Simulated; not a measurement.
{"step": "cyclo[CH(SiCl3)CHCHCHCH]* → cyclo[CH(SiCl2)CHCHCHCH]* + Cl*", "face": "Mo₅Si₃(110)", "about": "Part of a network of reactions for the thermal atomic layer deposition of Mo5Si3 on itself. The slab was cut from the crystal at rev-vdW-DF2's lattice (a = 9.661, c = 4.905 Å), and is 6.8 Å thick, with its lowest 39% of atoms held and Si outermost. In rev-vdW-DF2 it had the lowest surface energy of 18 endings of 3 low-index faces that aren't polar, each in its smallest cell, at chemical potentials midway between those of the film's equilibria with its two neighbouring solids. In rev-vdW-DF2's tests of this slab with Cl, CO and an adatom, a finer k-mesh than the energies' moved an energy of adsorption by up to 0.01 eV (0.7%), a wider cell (where the site was the same) by 0.010 eV (0.5%), and more held layers by 0.11 eV (5.8%), where the percentages are of those energies' mean size.", "method": "Plane-wave PAW DFT in our DFT code. rev-vdW-DF2 made the structures and vibrations, from starts that learned potentials proposed, and r²SCAN+rVV10, optB88-vdW and RPBE are single points on those structures. optB88-vdW is close kin to rev-vdW-DF2, so their agreement shows little, and RPBE has no dispersion, so it binds large fragments too weakly. A star marks what is adsorbed. Each fragment is alone in its cell on a clean face, where a film that grows is crowded and rough. Energies are electronic, with no zero-point energy unless they say so. The slab is Mo30Si24, with its lowest 21 atoms held, in a cell of 1.01 nm² by 25 Å, with a dipole correction. Its k-mesh is 2×2 shifted for structures and 3×3 for energies, which are extrapolated from a Gaussian smearing of 0.2 eV. Each energy had a search for lower electronic states. rev-vdW-DF2's also tested for a magnet, and the other methods have spin only where it found one. Wavenumbers are with the slab held still, so by the reduced mass the stretch of a bond to one of its atoms is too low, by up to about half where that atom is much the lighter. Reactants and products are each at their lowest found, and apart, from runs that aren't among those timed here. For a metal complex that any cycle doses, a whole silane, H2, O2, O3 and N2O, that is only among the forms in which it lands from the gas. Free molecules and solids were relaxed in rev-vdW-DF2 too, in cells and meshes of their own, and each method has one cutoff for them and the slab. Atoms count as bonded within 1.22 times the sum of their covalent radii plus 0.1 Å, and hollows of different stacking aren't told apart.", "search": "The learned potential PET-MAD began 18 scans and 40 guesses with the bonds half made, and refined the lowest, which it also tried at 24 other places. Another learned potential climbed from 32 copies of the lowest tops. DFT tried 4 of the lowest paths, and a lower one may exist. Moves between sites and conformers are taken to be faster than the step. One calculator jumped between all these structures, which is the likely cause of any warning on its trajectory's energy.", "known_errors": ["Against 15 barriers of small molecules on Ru, Rh, Ir and NiAl, derived from measurements (three are those of functionals that match molecular beams, one of them RPBE), the mean absolute error was 0.41 eV (46% of the mean size) in rev-vdW-DF2, 0.50 (55%) in r²SCAN+rVV10, 0.35 (39%) in optB88-vdW and 0.16 (18%) in RPBE. On average rev-vdW-DF2 put the 7 from the gas 0.56 eV (77%) too low, the 5 splittings on the surface 0.29 eV (31%) too low and the 3 recombinations 0.28 eV (22%) too high. In rev-vdW-DF2, 29 differences between them of over 0.2 eV (0.87 on average) were 58% off, and 86% had the right sign. So rev-vdW-DF2 missed our pass mark (0.2 eV and 25%, with differences under 50% off and 85% right in sign). RPBE met it. Trends between faces are barely tested. No measured case had a halogen, a precursor or a large ligand, or was on Mo or a silicide.", "A random 162 steps were searched again on PET-MAD alone, about three times as hard and from another seed. In rev-vdW-DF2 its top was over 0.1 eV lower (about 14% of a typical barrier) in 24, and that much higher in 11. Only 10 of the lower ones were converged saddles that lead to the products, and those were at most 0.5 eV lower.", "As a test of the program alone, VASP made r²SCAN+rVV10 single points on the same structures for 1099 steps of smaller fragments without spin. Its barriers differed from our DFT code's by a mean 0.004 eV (0.6% of their mean size), and by at most 0.03."], "outcome": "The top is a saddle that was converged on DFT's forces, with a negative curvature along its mode. DFT relaxations from its two sides gave the structures before and after it. Those could stop at 0.05 eV/Å, so either may be a shelf and no true minimum.", "top_above_the_reactants_eV": {"rev-vdW-DF2": 0.99, "r²SCAN+rVV10": 1.11, "optB88-vdW": 0.94, "RPBE": 1.32, "range": "0.38 eV, 35% of their mean size (0.17 eV without RPBE)"}, "top_above_the_free_molecule_eV": {"rev-vdW-DF2": -0.71, "r²SCAN+rVV10": -0.72, "optB88-vdW": -0.74, "RPBE": 1.03, "range": "1.77 eV, 221% of their mean size (0.03 eV without RPBE)", "signs": "differ, but only by RPBE's"}, "reaction_energy_eV": {"rev-vdW-DF2": -1.26, "r²SCAN+rVV10": -1.2, "optB88-vdW": -1.27, "RPBE": -0.75, "range": "0.52 eV, 46% of their mean size (0.07 eV without RPBE)", "signs": "agree"}, "rates": {"about": "By transition-state theory, at kT/h over the highest in free energy of the top and the two sides, with no tunnelling, diffusion or count of equivalent paths. Where two fragments meet, a constant is per site, and is to be multiplied by both coverages. The adsorbate's atoms vibrate harmonically on a rigid slab, with imaginary modes and those under 50 cm⁻¹ raised to that, which understates the entropy of what is loosely bound.", "°C": [200, 300, 400], "forward": {"rev-vdW-DF2_zero_point_change_to_the_top_eV": -0.05, "rev-vdW-DF2_prefactor_over_the_top_at_300_°C_per_s": "6.2e+12", "log10_rate_constant_per_s": {"rev-vdW-DF2": [2.8, 4.6, 5.8], "r²SCAN+rVV10": [1.5, 3.5, 4.9], "optB88-vdW": [3.3, 5.0, 6.2], "RPBE": [-0.7, 1.7, 3.4], "range": [4.0, 3.3, 2.8], "range_without_RPBE": [1.8, 1.5, 1.3]}}, "backward": {"rev-vdW-DF2_zero_point_change_to_the_top_eV": -0.04, "rev-vdW-DF2_prefactor_over_the_top_at_300_°C_per_s": "1.2e+13", "log10_rate_constant_per_s": {"rev-vdW-DF2": [-10.5, -6.4, -3.5], "r²SCAN+rVV10": [-11.2, -6.9, -3.9], "optB88-vdW": [-10.1, -6.0, -3.2], "RPBE": [-8.6, -4.8, -2.1], "range": [2.6, 2.1, 1.8], "range_without_RPBE": [1.1, 0.9, 0.7]}}, "from_the_gas": {"about": "Of an ideal gas that is trapped at every collision, and then either leaves or takes this step, on 15 sites a nm².", "collisions_per_site_and_s_at_10_Pa": [5700.0, 5200.0, 4800.0], "log10_chance_per_collision": {"rev-vdW-DF2": [-0.1, -0.5, -1.2], "r²SCAN+rVV10": [0.0, -0.5, -1.1], "optB88-vdW": [0.0, -0.4, -1.0], "RPBE": [-17.7, -15.7, -14.2], "range": [17.7, 15.3, 13.2], "range_without_RPBE": [0.1, 0.1, 0.2]}}}, "in_rev-vdW-DF2": {"apart": {"cyclo[CH(SiCl3)CHCHCHCH]*": "C to 1 Si (×2); C to 1 Mo (×2)", "Cl*": "Cl to 2 Mo", "cyclo[CH(SiCl2)CHCHCHCH]*": "Si to 1 Mo; Cl to 1 Mo; C to 1 Si (×2)"}, "along_the_path": {"before": {"eV_against_the_top_on_the_structures_mesh": -0.95, "parting_Si2–Cl3_Å": 2.05, "bonded": "C to 1 Mo (×2); C to 1 Si (×2)"}, "top": {"eV_against_the_top_on_the_structures_mesh": 0.0, "parting_Si2–Cl3_Å": 2.41, "bonded": "Cl to 2 Mo; C to 1 Si (×2)"}, "after": {"eV_against_the_top_on_the_structures_mesh": -0.84, "parting_Si2–Cl3_Å": 3.32, "bonded": "Si to 1 Si; Cl to 2 Mo; H to 1 Mo; C to 1 Si (×2)"}}, "at_the_top": {"bonds_to_the_slab_Å": {"Cl3–Mo(s)": [2.55, 2.7], "C11–Si(s)": [1.99], "C13–Si(s)": [1.9]}, "own_bonds_Å": {"Cl1–Si2": 2.06, "Si2–Cl3": 2.41, "Si2–Cl4": 2.06, "Si2–C5": 1.93, "C5–C7": 1.51, "C7–C9": 1.35, "C9–C11": 1.49, "C5–C13": 1.55, "C11–C13": 1.56}, "bader_charge_e": -1.38, "bader_charges_e": {"Cl1": -0.73, "Si2": 2.39, "Cl3": -0.61, "Cl4": -0.72, "C5": -0.64, "C7": -0.05, "C9": -0.02, "C11": -0.53, "C13": -0.61}, "work_function_eV": {"clean": 4.92, "with_it": 4.32}, "d_band_centre_of_the_bonded_atoms_when_clean_eV": -0.32, "largest_move_of_a_slab_atom_Å": 0.17, "wavenumbers_cm-1": "92i 29 60 70 78 88 116 145 167 187 201 214 275 325 375 404 489 550 592 672 734 747 776 897 910 929 970 1006 1037 1063 1095 1098 1140 1207 1243 1302 1547 2537 2937 2948 3088 3116", "structure_Å": "Cl1 0.00 0.00 3.18; Si2 1.03 1.67 2.54; Cl3 -0.77 2.68 1.31; Cl4 1.15 3.05 4.06; C5 2.79 1.09 2.03; H6 2.54 0.54 1.07; C7 3.48 0.10 2.93; H8 2.96 -0.71 3.45; C9 4.82 0.24 2.84; H10 5.54 -0.43 3.30; C11 5.20 1.38 1.97; H12 6.02 2.00 2.37; C13 3.87 2.17 1.79; H14 3.80 2.97 2.55; Mo(s) -0.20 3.74 -0.94; Mo(s) -1.95 1.72 -0.93; Si(s) 5.75 1.00 0.09; Si(s) 3.87 2.83 0.00"}}, "notes": ["cyclo[CH(SiCl3)CHCHCHCH]* is taken as it lands from the gas, with no full bond from its Si to the slab. A form with one may be much lower, and may be the one in which it lands on another face."], "run_times": ["a search for a fragment's poses with the learned potential PET-MAD (68 atoms): 718 s on 16 vCPUs (AMD EPYC).", "a search for a step's saddles with the learned potential PET-MAD (68 atoms): 979 s on 16 vCPUs (Intel Xeon).", "rev-vdW-DF2 search for a saddle and its ends in our DFT code, with the learned potential PET-MAD choosing the steps, 2 runs (68 atoms): 548 to 638 s each on 16 vCPUs (AMD EPYC, Intel Xeon).", "rev-vdW-DF2 relaxation of a slab in our DFT code (54 atoms): 20 s on 16 vCPUs (AMD EPYC).", "rev-vdW-DF2 single point on a slab in our DFT code, with a search for lower electronic states, 3 runs (54 to 68 atoms): 17 to 309 s each on 16 vCPUs (AMD EPYC, Intel Xeon).", "r²SCAN+rVV10 single point on a slab in our DFT code, with a search for lower electronic states, 2 runs (54 to 68 atoms): 51 to 92 s each on 16 vCPUs (AMD EPYC).", "optB88-vdW single point on a slab in our DFT code, with a search for lower electronic states, 2 runs (54 to 68 atoms): 34 to 41 s each on 16 vCPUs (AMD EPYC, Intel Xeon).", "RPBE single point on a slab in our DFT code, with a search for lower electronic states, 2 runs (54 to 68 atoms): 41 to 80 s each on 16 vCPUs (Intel Xeon).", "searches for saddles and their ends with a learned potential, and not DFT (68 atoms): 42 s on one shared H100.", "rev-vdW-DF2 force constants of an adsorbate by finite differences in our DFT code, 3 runs (68 atoms): 287 to 388 s each on 16 vCPUs (AMD EPYC)."]}